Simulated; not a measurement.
{"formula": "Cu2InAlS4", "space_group": "I-42m", "property": "point defect", "of": {"defect": "S vacancy"}, "method": {"name": "HSE06 supercell at one k-point, with the atoms held where r²SCAN left them after a search in PBEsol, and corrected for its size", "program": "VASP 6.6.1, with our DFT code for the band gap and the permittivities, and pydefect 0.10.1 for the correction", "known_error": "Seven anion vacancies' levels were 0.5 eV from measured ones on average."}, "notes": ["Charges from +2 to 0 were calculated, in a supercell of 48 atoms whose images lie 10.1 Å apart. There, at one mean-value k-point, away from Γ, VASP relaxed six defect structures with PBEsol, and then, with r²SCAN, the best at each charge that the defect held. A relaxation stops, often at its first step in the second functional, once it is predicted to gain under 4 meV more in the first or 8 meV in the second, and that gain is counted. One that runs out of steps may have up to 50 meV left. The size correction (after Kumagai and Oba) uses a static permittivity of 8.7 to 9.8 by axis.", "VASP then ran HSE06 on one of the defect's structures and on the perfect cell, with the atoms held. Those are the states that were stable in r²SCAN or might become so, and the hybrid hasn't tested any other charge. The valence-band top is the perfect cell's highest level, moved by r²SCAN's step from its k-point to the true top, and the gap of 1.8 eV is HSE06's by our DFT code.", "The remaining notes are on the crystal's structure and ground state.", "r²SCAN puts Cu's and Ag's filled d levels too high, so such a compound's gap is typically 0.6 to 1.1 eV too narrow, and can close."], "caution": "Some of these results are doubtful; see the notes after them.", "values": {"host_band_gap_eV": 1.76, "stable_charges": [0], "further_charges_may_be_stable": true, "transition_levels": []}, "structure": {"cell": {"a": 5.416, "c": 10.739}, "sites": [["Cu", "4d", 0, 0.5, 0.25], ["In", "2a", 0, 0, 0], ["Al", "2b", 0, 0, 0.5], ["S", "8i", 0.2325, 0.2325, 0.3689]], "relaxed_in": "r²SCAN", "starting_structure": "a calculated one from the Alexandria database"}, "ground_state": {"method": "r²SCAN", "program": "our DFT code", "energy_above_hull_meV_per_atom": 4, "magnetic_order": "none"}, "notes_on_the_results": {"notes": ["The defect is neutral at every Fermi level, with no level found in the gap. No positive state was found to be stable in the gap. No negative state was found to be stable in the gap.", "Counting from the valence-band top, the study from r²SCAN's energies, in the same gap, has no level in the gap.", "At a charge of 0, its nearest Al (at first 2.27 Å away) moves about 0.1 Å inwards, its 2 nearest Cu (at first 2.31 Å away) move about 0.55 Å outwards, and its nearest In (at first 2.49 Å away) moves about 0.7 Å inwards.", "No run was made at a negative charge, since the search stops where PBEsol shows no level of the defect's own for more electrons, so such a state isn't ruled out."]}, "run_times": {"this_property": ["Our DFT code, r²SCAN single point (8 atoms, 75 k-points): 8 s on 4 vCPUs (AMD EPYC).", "Our DFT code, HSE06 single point with band energies (8 atoms, 5×5×5 k-mesh, bands at 1 k-point): 44 s on 16 vCPUs (AMD EPYC).", "Our DFT code, r²SCAN single point with band energies (8 atoms, 147 k-points, bands at 4 k-points): 9 s on 4 vCPUs (AMD EPYC).", "Our DFT code, r²SCAN DFPT Γ-point phonons, permittivity and Born charges with their ground state (8 atoms, 147 k-points, 9×9×9 k-mesh for the density and further k-points of its own for the field's response): 49 s on 16 vCPUs (AMD EPYC).", "pydefect, finite-size charge corrections, 3 runs: 2 s each on 4 vCPUs (AMD EPYC), summing to 6 s.", "Its runs, timed or not, include those on the perfect crystal, and the semilocal search for the defect's structures."]}}